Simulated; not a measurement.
{"step": "a step that breaks Si89–Si104 and O209–H211 and forms Si89–O209, Si89–H211 and Si104–O209, which the search gave in place of Si–Si + H₂O → Si–OH + H–Si", "site": "one of the stack's own Si–Si bonds", "place": "1.6 Å into the Si₀.₅Ge₀.₅ from interface 1, strained Si₀.₅Ge₀.₅(001) under SiO₂", "stack": "SiO₂ on strained Si₀.₅Ge₀.₅(001)", "model": "The clean cell has 208 atoms and is 10.9 × 10.9 Å in the plane. It repeats 18 Å of Si₀.₅Ge₀.₅ and 12 Å of amorphous SiO₂, with no vacuum. In the plane the Si₀.₅Ge₀.₅ has r²SCAN's lattice constant of Si (a = 5.444 Å). The alloy is ordered, but its atoms that bond to the film's anions are all Si, and so are those that bear H. Its band edges are those of a 16-atom cell, which in r²SCAN lay within 0.06 eV (about 10% of the gap) of the mean of six random 64-atom ones. The film is one small, fully bonded network of about 2.2 g/cm³, which stands in for the glass. The channel's atoms with one, two and three bonds to O number 2, 5 and 2 at interface 1, and 2, 5 and 0 at interface 2. The cell has the bonds of a model of SiO₂ on Si(001). That is one of 48 networks that were annealed by switching bonds under a model of springs, with six H atoms on chosen sorts of site. The learned potential PET-MAD relaxed the lowest, and r²SCAN chose among eight for a low energy, a clean gap, a small field in the channel and a usual density. The cell was aged until 47 anneals and pushes with PET-MAD proposed nothing that r²SCAN put 0.01 eV lower. r²SCAN then relaxed its atoms and its period. A real interface has many local structures, and this is only one. The disorder of so small a cell leaves a built-in field of about 0.5 V/nm in the film, in HSE06, which shifts its levels with depth.", "method": "Plane-wave PAW DFT in our DFT code, with waves that fade out about a cutoff of 510 eV and end at 561, the one k-point (¼, ¼, ¼) and 0.01 eV of Gaussian smearing. A model of springs sketched routes for this step, with its possible partners and the sides from which they meet. PET-MAD and another learned potential followed those, and proposed 7 routes. The meta-GGA r²SCAN took a single point at each one's top, and relaxed the ends of each, with all atoms free in a fixed lattice. It ran a climbing-image nudged elastic band of five inner images on 3 of them, and the one with about the lowest top is given, with a preference for the named bonds and for low ends. The screened hybrid HSE06 then relaxed that route's ends and band again. The values in the double range-separated hybrid HISS are single points on HSE06's structures. The values in r²SCAN+rVV10 and the GGA RPBE are single points on r²SCAN's structures. The periodic images of each stage's fitted dipole are removed by this study's own model of layered dielectrics. Every functional's start, top and end were solved with a search for lower electronic states. This is one step at one site of one model, and another mechanism can be lower. The energies have no vibrations, tunnelling or temperature.", "known_errors": "Against 10 measured activation energies of H₂'s reaction with dangling bonds and of the H's loss, with zero-point terms, HSE06 was 0.35 eV off on average (16% of their size). That missed our marks, but beat predicting no change between like cases. The others' mean misses were: HISS 0.36 eV (17%), r²SCAN 0.39 eV (18%). At the Si and Ge of a channel, its barriers counted from H₂ in the gas were on average 0.33 eV too low (21%), and its energies to free an H atom 0.48 eV too high (18%). Some of the measured barriers count from H₂ dissolved in the oxide, which could move that first error by 0.1 eV (6%) either way. Those are all in Si, SiGe, SiC or SiO₂, and no other material's, passivant's or step's energy was checked. In 162 cases drawn at random, a wider search from another seed found a top over 0.1 eV lower in r²SCAN for 11, by up to 1.05 eV (65% of its barrier). In 124 cases, VASP's r²SCAN barrier on the same structures differed by 0.01 eV on average (0.9%).", "notes": ["The path was begun for the named step, so a more direct one between these ends can be much lower.", "In HSE06 and r²SCAN the step between the relaxed ends differs from its name, as Si89–H211 also forms, Si104–O209 also forms and Si104–H211 is parted at both ends."], "conventions": "The reaction energy is the end's less the start's. Each is this route's own local minimum, with the reactants or the products side by side, and their lowest form can lie well under it. Atoms keep their numbers in the clean stack, but for added ones and the site's own H, which follow those, and z runs across the layers. Each near atom is given in one periodic image, so a bond may cross the cell's edge. An IAO charge is an atom's charge in our DFT code's intrinsic atomic orbitals.", "bonds_in_HSE06": {"broken": ["Si89–Si104", "O209–H211"], "formed": ["Si89–O209", "Si89–H211", "Si104–O209"]}, "barrier_eV": {"HSE06": 2.54, "HISS": 2.78, "r²SCAN": 2.43, "r²SCAN+rVV10": 2.42, "RPBE": 2.32}, "reverse_barrier_eV": {"HSE06": 2.21, "HISS": 2.44, "r²SCAN": 2.16, "r²SCAN+rVV10": 2.15, "RPBE": 1.88}, "reaction_energy_eV": {"HSE06": 0.33, "HISS": 0.34, "r²SCAN": 0.28, "r²SCAN+rVV10": 0.27, "RPBE": 0.44}, "eV over the neutral site alone and H₂O in the gas": {"start": {"HSE06": -0.06, "HISS": -0.13, "r²SCAN": -0.28, "r²SCAN+rVV10": -0.49, "RPBE": 0.36}, "top": {"HSE06": 2.48, "HISS": 2.65, "r²SCAN": 2.15, "r²SCAN+rVV10": 1.93, "RPBE": 2.68}, "end": {"HSE06": 0.27, "HISS": 0.2, "r²SCAN": -0.01, "r²SCAN+rVV10": -0.22, "RPBE": 0.8}}, "agreement_of_the_functionals": {"spread_of_the_barrier": "0.46 eV, or 18% of HSE06's barrier", "all_give_the_reaction_energy_one_sign": true}, "paths": {"HSE06": {"distance_along_it_angstrom": [0.0, 2.17, 4.5, 8.15, 10.35, 11.73, 14.34], "uncorrected_energy_eV": [0.0, 0.0, 0.41, 2.54, 1.47, 1.05, 0.33], "lengths_angstrom": {"Si89–Si104": [2.33, 2.33, 2.33, 2.63, 2.97, 2.79, 3.0], "Si89–O209": [5.32, 5.28, 4.31, 2.81, 1.72, 1.78, 1.85], "Si89–H211": [5.23, 5.32, 3.45, 1.75, 1.78, 1.82, 1.56], "Si104–O209": [5.21, 5.18, 4.19, 2.95, 2.74, 1.91, 1.69], "Si104–H211": [5.0, 4.88, 3.26, 1.73, 1.49, 1.57, 2.53], "O209–H211": [0.96, 0.96, 0.96, 1.43, 2.15, 2.13, 2.23]}}, "r²SCAN": {"distance_along_it_angstrom": [0.0, 2.14, 2.87, 5.28, 8.03, 11.19, 14.21], "uncorrected_energy_eV": [0.0, 0.11, 0.17, 0.56, 2.43, 0.86, 0.28], "lengths_angstrom": {"Si89–Si104": [2.33, 2.33, 2.33, 2.34, 2.62, 2.99, 3.01], "Si89–O209": [5.34, 5.43, 5.11, 3.79, 2.84, 1.72, 1.86], "Si89–H211": [5.24, 4.5, 4.2, 3.16, 1.76, 2.18, 1.55], "Si104–O209": [5.21, 5.31, 4.98, 3.74, 2.95, 2.22, 1.7], "Si104–H211": [4.99, 4.38, 4.04, 2.79, 1.73, 1.48, 2.53], "O209–H211": [0.97, 0.96, 0.96, 0.97, 1.44, 2.22, 2.22]}}}, "hydrogen's_vibrations_in_r²SCAN": {"moving_atoms_with_all_others_held": ["H211"], "harmonic_modes_per_cm": {"start": [412, 1154, 3640], "top": ["817i", 983, 1513], "end": [742, 1030, 1728]}, "zero_point_energy_to_add_eV": {"barrier": {"H": -0.168, "D": -0.119}, "reverse_barrier": {"H": -0.062, "D": -0.044}, "reaction_energy": {"H": -0.106, "D": -0.075}}}, "rates": {"about": "Estimates as (kT/h) exp(−barrier/kT), with any zero-point term above, and with no entropy or tunnelling. They are for atoms that already lie as at that end, so the supply of a reactant isn't in them. A barrier under 0.15 eV has none, nor has a path with no top between its ends, or an end that is held or that lies over a dip. The isotope ratio is from the harmonic partition functions of the modes above. An error of 0.1 eV is a factor of 18 at 125 °C, and of 6 at 400 °C.", "forward at 125 °C": {"log10_per_second": {"HSE06": -17.1, "HISS": -20.1, "r²SCAN": -15.7, "r²SCAN+rVV10": -15.6, "RPBE": -14.3}, "spread_in_decades": 5.8, "rate_over_that_with_D_for_every_moving_H": 4.8}, "forward at 400 °C": {"log10_per_second": {"HSE06": -4.6, "HISS": -6.4, "r²SCAN": -3.8, "r²SCAN+rVV10": -3.7, "RPBE": -3.0}, "spread_in_decades": 3.4, "rate_over_that_with_D_for_every_moving_H": 2.7}, "reverse at 125 °C": {"log10_per_second": {"HSE06": -14.3, "HISS": -17.2, "r²SCAN": -13.6, "r²SCAN+rVV10": -13.5, "RPBE": -10.1}, "spread_in_decades": 7.1, "rate_over_that_with_D_for_every_moving_H": 1.8}, "reverse at 400 °C": {"log10_per_second": {"HSE06": -2.9, "HISS": -4.7, "r²SCAN": -2.6, "r²SCAN+rVV10": -2.5, "RPBE": -0.5}, "spread_in_decades": 4.2, "rate_over_that_with_D_for_every_moving_H": 1.6}}, "electrons_in_HSE06": {"gap of Si₀.₅Ge₀.₅, eV": 0.74, "start": {"iao_charges": {"O209": -0.78, "H210": 0.39, "H211": 0.4, "Si89": 0.49, "Si104": 1.02}}, "top": {"iao_charges": {"O209": -0.79, "H210": 0.39, "H211": 0.09, "Si89": 0.63, "Si104": 1.12}}, "end": {"iao_charges": {"O209": -0.74, "H210": 0.4, "H211": -0.23, "Si89": 0.81, "Si104": 1.39}}}, "ends_in_HSE06": {"start": [{"atom": "O209", "bonds_angstrom": {"H210": 0.961, "H211": 0.962}, "bond_angles_degrees": [105.4]}, {"atom": "H210", "bonds_angstrom": {"O209": 0.961}}, {"atom": "H211", "bonds_angstrom": {"O209": 0.962}}, {"atom": "Si89", "bonds_angstrom": {"O107": 1.635, "Si83": 2.307, "Si104": 2.328, "Ge86": 2.368}, "bond_angles_degrees": [103.1, 103.3, 104.7, 110.6, 112.0, 121.7]}, {"atom": "Si104", "bonds_angstrom": {"O196": 1.643, "O144": 1.65, "Si96": 2.302, "Si89": 2.328}, "bond_angles_degrees": [105.0, 106.9, 106.9, 107.8, 110.7, 119.4]}], "end": [{"atom": "O209", "bonds_angstrom": {"H210": 0.982, "Si104": 1.694, "Si89": 1.851}, "bond_angles_degrees": [112.6, 113.5, 115.5]}, {"atom": "H210", "bonds_angstrom": {"O209": 0.982}}, {"atom": "H211", "bonds_angstrom": {"Si89": 1.557}}, {"atom": "Si89", "bonds_angstrom": {"H211": 1.557, "O107": 1.685, "O209": 1.851, "Si83": 2.275, "Ge86": 2.348}}, {"atom": "Si104", "bonds_angstrom": {"O144": 1.626, "O196": 1.629, "O209": 1.694, "Si96": 2.268}, "bond_angles_degrees": [97.4, 106.5, 110.5, 112.3, 114.1, 114.4]}]}, "near_atoms_in_HSE06_angstrom": {"start": {"H211": [2.22, 0.31, 3.34], "O209": [2.73, -0.43, 3.0], "Si104": [-1.63, -0.12, 0.18], "Si89": [-0.12, 0.86, -1.3], "H210": [2.16, -1.2, 3.09], "O196": [-1.07, -0.92, 1.5], "O107": [0.88, 1.9, -0.54], "O144": [-2.63, 1.07, 0.74], "O197": [0.15, 2.29, 1.92], "Si83": [1.31, -0.41, -2.59], "Si97": [0.62, 3.05, 0.57], "Si131": [-0.44, -2.2, 2.27], "Si96": [-2.8, -1.64, -1.09], "O190": [0.93, -2.67, 1.57], "H106": [2.95, 0.81, 0.72], "Ge86": [-1.44, 2.27, -2.66], "Si100": [3.84, -0.25, 0.19], "Si138": [-0.16, 2.33, 3.5], "Ge88": [-1.41, -3.08, -2.4], "O204": [-0.01, -1.68, 3.74], "O192": [0.49, 0.96, 4.11], "Ge75": [-0.09, -1.74, -3.94], "Si101": [-3.73, 2.19, 0.24], "Si134": [-0.19, -0.4, 4.72], "Si87": [-4.12, -0.33, -2.51], "Ge103": [-4.13, -2.66, 0.63], "Si78": [-2.82, 0.93, -4.0], "Si72": [-1.44, -0.39, -5.35], "Si105": [5.16, -1.28, 1.78], "O200": [4.71, -2.37, 2.93], "O183": [2.94, -2.6, 4.86], "O172": [4.42, 1.79, 4.2], "Si117": [4.47, -2.19, 4.53], "O206": [4.89, -0.69, 4.98]}, "top, those over 0.1 Å from the start": {"H211": [0.0, 0.0, 0.0], "O209": [1.24, -0.46, 0.54], "Si104": [-1.69, -0.23, 0.29], "Si89": [-0.14, 0.97, -1.45], "H210": [1.61, 0.31, 0.98], "O196": [-1.23, -1.09, 1.6], "O107": [0.78, 2.06, -0.67], "Si131": [-0.46, -2.32, 2.37], "O190": [0.85, -2.93, 1.69], "H106": [3.4, 0.96, 1.1], "Ge86": [-1.59, 2.35, -2.67], "Si100": [4.05, -0.14, 0.31], "Ge103": [-4.07, -2.75, 0.64], "Si105": [5.31, -1.32, 1.81], "O206": [4.79, -0.67, 4.96]}, "end, those over 0.1 Å from the start": {"H211": [-1.2, -0.21, -1.83], "O209": [-0.31, 0.13, 0.19], "Si104": [-1.89, -0.32, 0.6], "Si89": [-0.11, 0.86, -1.51], "H210": [0.13, 0.66, 0.89], "O196": [-1.53, -1.11, 1.98], "O107": [0.82, 2.02, -0.72], "O144": [-2.71, 1.05, 0.88], "O197": [0.22, 2.14, 1.83], "Si83": [1.43, -0.35, -2.67], "Si131": [-0.54, -2.33, 2.45], "O190": [0.75, -2.56, 1.51], "H106": [2.94, 0.67, 0.94], "Ge86": [-1.43, 2.4, -2.68], "Si138": [-0.09, 2.18, 3.44], "O204": [0.01, -1.85, 3.9], "O192": [0.57, 0.8, 4.02], "Si134": [-0.08, -0.49, 4.77], "Ge103": [-4.11, -2.76, 0.65], "O200": [4.58, -2.38, 2.92], "O206": [4.79, -0.72, 4.94]}}, "other_routes_in_r²SCAN": ["Its top lies 0.10 eV under the given one's, and in it Ge93–Si100 also breaks, Si100–O209 also forms, Si104–H211 also forms and Si104–O209 doesn't change as named.", "Its top lies 0.00 eV over the given one's, and in it Ge84–Si92 also breaks, Si89–H211 also forms, Si92–O209 also forms and Si89–O209 doesn't change as named."], "run_times": ["r²SCAN relaxation in our DFT code (208 atoms): 57 s on 16 vCPUs (AMD EPYC).", "r²SCAN single point with a search for lower states in our DFT code, 4 runs (208 to 211 atoms): 113 to 254 s each on 16 vCPUs (AMD EPYC, AMD EPYC 9755).", "sketches of the reaction's routes from a model of springs: 6 s on 2 vCPUs (AMD EPYC).", "searches for saddles and their ends with a learned potential, and not DFT (211 atoms): 103 s on one shared H100.", "r²SCAN single point in our DFT code, 7 runs (211 atoms): 46 to 81 s each on 16 vCPUs (AMD EPYC 9755, Intel Xeon, Intel Xeon 6975P-C).", "r²SCAN relaxation of a reaction's end in our DFT code, 14 runs (211 atoms): 72 to 216 s each on 16 vCPUs (AMD EPYC, AMD EPYC 9755, AMD EPYC 9R45, Intel Xeon, Intel Xeon 6975P-C).", "search of the reaction's routes with the learned potential PET-MAD (211 atoms): 689 s on 16 vCPUs (AMD EPYC).", "r²SCAN elastic band in our DFT code, 3 runs (211 atoms): 860 to 1,610 s each on 16 vCPUs (AMD EPYC, Intel Xeon).", "HSE06 relaxation in our DFT code (208 atoms): 292 s on 16 vCPUs (AMD EPYC).", "HSE06 single point with a search for lower states in our DFT code (208 atoms): 31 s on one H200.", "HSE06 relaxation of a reaction's end in our DFT code, 2 runs (211 atoms): 425 to 695 s each on 16 vCPUs (Intel Xeon).", "HSE06 elastic band in our DFT code (211 atoms): 4,998 s on 32 vCPUs (AMD EPYC 9755).", "HSE06 single point with a search for lower states in our DFT code, 3 runs (211 atoms): 34 to 35 s each on one H100.", "HISS single point with a search for lower states in our DFT code, 4 runs (208 to 211 atoms): 48 to 64 s each on one H100.", "RPBE single point with a search for lower states in our DFT code, 4 runs (208 to 211 atoms): 84 to 164 s each on 16 vCPUs (AMD EPYC, AMD EPYC 9755, Intel Xeon).", "r²SCAN+rVV10 single point with a search for lower states in our DFT code, 4 runs (208 to 211 atoms): 103 to 234 s each on 16 vCPUs (AMD EPYC, AMD EPYC 9755, Intel Xeon).", "r²SCAN displacements of hydrogen in our DFT code, 3 runs (211 atoms): 197 to 243 s each on 16 vCPUs (Intel Xeon)."]}